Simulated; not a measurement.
{"formula": "La2Pd6Si", "space_group": "R-3m", "property": "relaxed structure and formation energy", "method": {"name": "r²SCAN", "program": "dft", "known_error": "On alloys and other crystals with few anions or none in our tests, it missed measured formation enthalpies by 0.05 eV per atom and volumes by 1.5% on average. Its competing phases and elements may have used any of our builds. Put on one zero, their energies agreed within 0.13 meV per atom in nine of ten, but about one magnetic run in fifty ended in another state."}, "notes": ["A learned potential took the relaxation's first steps, and DFT finished it. No distortion of lower symmetry was looked for, except any that an order of spins or orbitals brings, so the crystal may be unstable against one.", "The hull is built from a list of measured and predicted phases of these elements, in the same method. Most of those were relaxed by a learned potential and then loosely by DFT, which in a few left the potential's cell as it was.", "In our tests the cohesive energies of 22 transition metals missed by 0.4 eV per atom on average, and a compound carries its elements' errors in proportion.", "The states at the Fermi level are averaged over about 0.1 eV.", "The formation energy is relative to double hcp La, fcc Pd (ferromagnetic in r²SCAN, unlike the real metal; the moments lower that metal by about 10 meV per Pd atom) and diamond Si."], "caution": "Some of these results are doubtful; see the notes after them.", "structure": {"cell": {"a": 5.809, "c": 17.262}, "sites": [["La", "6c", 0, 0, 0.2656], ["Pd", "18h", 0.1633, 0.8367, 0.5664], ["Si", "3a", 0, 0, 0]], "relaxed_in": "r²SCAN", "before_relaxation": {"source": "a guess, made by putting other elements into another crystal's structure, and relaxing or resizing it with learned potentials", "space_group": "R-3m", "cell": {"a": 5.827, "c": 17.188}, "sites": [["La", "6c", 0, 0, 0.2656], ["Pd", "18h", 0.1635, 0.8365, 0.567], ["Si", "3a", 0, 0, 0]]}}, "values": {"formation_energy_eV_per_atom": -0.899, "energy_above_hull_meV_per_atom": 0, "cohesive_energy_eV_per_atom": 5.02, "band_gap_eV": 0.0, "states_at_fermi_level_per_eV_per_atom": 0.39, "unenhanced_sommerfeld_coefficient_mJ_per_K2_per_mol_of_atoms": 0.92, "density_g_per_cm3": 9.33, "volume_Å3_per_atom": 18.69, "magnetic_order": "none", "dimensions_of_bonding": 3, "is_polar": false, "nearest_neighbours_Å": {"Pd–Si": 2.43, "La–Pd": 2.96}, "neighbours": {"La": "12 Pd (6 at 2.96 and 6 at 3.33 Å)", "Pd": "1 Si at 2.43 Å, 6 Pd (2 at 2.82, 2 at 2.85 and 2 at 2.96 Å) and 4 La (2 at 2.96 and 2 at 3.33 Å)", "Si": "6 Pd at 2.43 Å"}, "shortest_distances_of_other_pairs_Å": {"La–Si": 3.55}, "lowest_mixture_of_other_formulas": [{"formula": "La4Pd12Si", "space_group": "Im-3m", "share_of_atoms": 0.63, "formation_energy_eV_per_atom": -0.882, "structure_is_by_analogy": true}, {"formula": "LaPd3Si", "space_group": "P4mm", "share_of_atoms": 0.37, "formation_energy_eV_per_atom": -0.915, "structure_is_by_analogy": true}], "energy_above_that_mixture_meV_per_atom": -5}, "notes_on_the_results": {"notes": ["Learned potentials relaxed some other structures of this formula and put them higher, and DFT didn't calculate them, so one may still be lower. The nearest is in space group Immm, and is estimated to lie about 20 meV per atom higher.", "The relaxed crystal is itself among the listed phases, one built by analogy with a form of La₂Pd₆Be.", "No lower state came from starting with parallel spins."]}, "run_times": {"relaxation_and_ground_state": ["The learned potential PET-MAD, first guess at the structure, which DFT may not use (9 atoms): 8 s on 4 vCPUs (AMD EPYC).", "r²SCAN single point, 5 runs (9 atoms): from 7 s (200 k-points, light settings) to 18 s (675 k-points) on 4 vCPUs (AMD EPYC), summing to 59 s.", "r²SCAN relaxation (9 atoms, 245 k-points, 4 steps): 8 s on 16 vCPUs (AMD EPYC).", "r²SCAN single point with band energies (9 atoms, 320 k-points, bands at 165 k-points): 12 s on 16 vCPUs (AMD EPYC).", "Together these used 9.8 vCPU-minutes."]}}